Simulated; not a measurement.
{"defect": "a vacancy of N", "passivant": "H and F", "place": "1.4 Å into the Al₀.₂₅Ga₀.₇₅N from interface 1, the metal face, (0001), of Al₀.₂₅Ga₀.₇₅N under Si₃N₄", "stack": "Si₃N₄ on the polar faces of Al₀.₂₅Ga₀.₇₅N", "series": ["the passivants of one N vacancy (at N133, a vacancy of N) in a stack of Si₃N₄ on the polar faces of Al₀.₂₅Ga₀.₇₅N, by the passivant", "H and F, at the vacancy that N133 leaves in a stack of Si₃N₄ on the polar faces of Al₀.₂₅Ga₀.₇₅N, and in stacks of the same bonding, by the channel's share of Al"], "model": "The clean cell has 292 atoms and is 11.5 × 11.5 Å in the plane. It repeats 12 Å of Al₀.₂₅Ga₀.₇₅N and 11 Å of amorphous Si₃N₄, with no vacuum. In the plane the Al₀.₂₅Ga₀.₇₅N has r²SCAN's lattice constant of GaN (a = 3.184 Å). About a quarter of each plane's cations are Al, at random, but its band edges are an ordered alloy's. The film is one small network of about 3.0 g/cm³, which stands in for the glass. 10% of its atoms are H, which its band edges and permittivity leave out. Interface 1 has ten Ga–N and three Al–N bonds to the film. Interface 2 has seven N–Si bonds to the film, with three threefold N atoms left unbonded to it. Both faces' bonding was chosen by counting electrons, to fill every bond and to offset the crystal's polarisation. In r²SCAN the highest filled level, which lies mostly on N in the film, is 0.5 eV over the channel's valence edge. The cell has one twofold N atom, five fourfold N atoms and one fivefold Si atom. The cell has the bonds of a model of Si₃N₄ on the polar faces of GaN. That is one of 48 networks that were annealed by switching bonds under a model of springs, with 21 H atoms on chosen sorts of site. The learned potential PET-MAD relaxed the lowest, and r²SCAN chose among eight for a low energy, a clean gap, a small field in the channel and a usual density. The cell was aged until 47 anneals and pushes with PET-MAD proposed nothing that r²SCAN put 0.01 eV lower. r²SCAN then relaxed its atoms and its period. A real interface has many local structures, and this is only one.", "method": "Plane-wave PAW DFT in our DFT code, with waves that fade out about a cutoff of 510 eV and end at 561, the one k-point (¼, ¼, ¼) and 0.01 eV of Gaussian smearing. The meta-GGA r²SCAN and the screened hybrid HSE06 each relaxed all the atoms, at a fixed lattice. The learned potential PET-MAD, which knows no charge, relaxed 86 starts of the bare defect and 60 with the passivant, and proposed their forms. Rough neutral single points, and then the relaxed states' orbitals, suggested which charges could be stable with the Fermi level between about 0.0 and 5.2 eV on HSE06's scale below. No charge past ±4 was tried, nor past ±2 in a cell that differs from the clean one only by an O atom or an added H. r²SCAN relaxed the likeliest forms, and any that were built by rule, with the charge +3, +2, +1, 0, −1, −2, −3 or −4 when bare and +3, +2, +1 or 0 with the passivant. In each charge that the bare defect or the passivated one held, it also relaxed any new form among the lowest two that another learned potential found from those forms and 32 or more distortions. For the bare and the passivated defect that search had two rounds, whose starts and forms are counted together, repeats included. The second had more and other distortions, and handed up to twice as many forms to r²SCAN. HSE06 relaxed the lowest of them, and further starts. Each charge's lowest state was then solved again with a free spin and a search for lower electronic states. A charge counts only if it stays at the defect, and its periodic images are removed by this study's own solution of Komsa and Pasquarello's model for layered dielectrics. The single points are only of the charges that HSE06 holds. So small a cell can't show a shallow level. A layer's band edges are calculated apart, in the same functional on a k-mesh, and lined up by the potential at its inner atoms. They are the bulk material's, and lack a thin layer's confinement, though a monolayer's are those of the lone sheet. A crystal's have r²SCAN's shift from spin–orbit coupling, which nothing else has, and a glass's lie in the tails of its bands. No energy has vibrations or temperature.", "known_errors": "Against 10 measured activation energies of H₂'s reaction with dangling bonds and of the H's loss, with zero-point terms, HSE06 was 0.35 eV off on average (16% of their size). That missed our marks, but beat predicting no change between like cases. The others' mean misses were: HISS 0.36 eV (17%), r²SCAN 0.39 eV (18%). At the Si and Ge of a channel, its barriers counted from H₂ in the gas were on average 0.33 eV too low (21%), and its energies to free an H atom 0.48 eV too high (18%). Some of the measured barriers count from H₂ dissolved in the oxide, which could move that first error by 0.1 eV (6%) either way. Those are all in Si, SiGe, SiC or SiO₂, and no other material's, passivant's or step's energy was checked. r²SCAN's anharmonic X–H stretches were on average 2.6% from 12 measured ones, some of them on free surfaces. That failed our check, as it did no better between like cases than predicting no change. Against 10 measured levels of dangling bonds at Si and SiC under SiO₂, HSE06 was 0.58 eV off on average (28% of the gap). That failed our check, as it did no better between like cases than predicting no change. On Si its +1/0 levels were on average 0.31 eV too low (28%), and its 0/−1 levels 0.13 eV too high (12%). On SiC those of a C adatom over a second-layer C, which may not be the measured centre, were 2.01 eV too high (62%). On the hollow site, which was tried afterwards, its +1/0 level was 0.43 eV too low (13%), and its 0/−1 level 0.92 eV too high (28%). Against 46 measured levels of main-group defects in bulk crystals, placed in the middle of such stacks' channels, HSE06 gave a value for 43, and was 0.13 eV off on average (7% of the gap). That missed our marks, but beat predicting no change between like cases. Against 24 measured levels of transition metals placed likewise, HSE06 was 0.18 eV off on average (13% of the gap). That passed our check. Against 9 measured levels in insulators, which are less surely assigned, HSE06 gave a value for 7, and was 0.54 eV off on average (8% of the insulator's calculated gap), mostly too low. That missed our marks, but beat predicting no change between like cases. Against 36 measured valence offsets at insulators, HSE06 was 0.73 eV off on average (36% of their size), mostly too low. That missed our marks, but beat predicting no change between like cases. HSE06's isotropic hyperfine couplings were a median of 22% from 9 measured ones. That missed our marks, but beat predicting no change between like cases. This stack's HSE06 barrier for holes from Al₀.₂₅Ga₀.₇₅N into amorphous Si₃N₄, at its (0001) face, is 0.83 eV (19% of the latter layer's calculated gap) under one laboratory's measurement. This stack's HSE06 barrier for electrons from Al₀.₂₅Ga₀.₇₅N into amorphous Si₃N₄, at its (0001) face, is 0.70 eV (94%) over one laboratory's measurement. At the nitride's K centre (a dangling bond on Si with three N behind it), HSE06 had the neutral's spin on that Si, as measured, at 6 of 6 sites, and the measured negative U at 2 of 6 sites (with no value at 1). The mean of its two levels was 1.22 eV too low (27% of the gap). This is no independent check. A 4×4 k-mesh moved r²SCAN's formation energies of seven defects by up to 0.03 eV (about 1%) in a stack on Si that is 12 Å wide, and a Si vacancy's by 0.18 eV (about 5%) in one of 11 Å. The search for forms had one round unless the method says two, and it can miss a lower one, above all in a glass. After one round, a harder search put some charge over 0.1 eV lower in r²SCAN in 18 of 70 random defects, by 0.55 eV on average (19% of those formation energies) and up to 1.3. After two, a third round did so in 8 of 50 others, by 0.47 eV on average (23% of those formation energies) and up to 1.0. A state with fewer than two unpaired electrons had our DFT code's light search for lower electronic states, and its standard one lowered none of 180 such states. In 139 defects, VASP's r²SCAN levels on the same structures differed by 0.02 eV on average (0.8% of the first layer's HSE06 gap). In 73 cases drawn at random, a wider search from another seed found a passivated form over 0.1 eV lower in r²SCAN for 21, by up to 3.44 eV (74% of its binding energy). In 69 cases, VASP's r²SCAN binding energy on the same structures differed by 0.03 eV on average (0.5%).", "notes": ["In HSE06 the valence band of amorphous Si₃N₄ reaches into the gap of Al₀.₂₅Ga₀.₇₅N, to 0.75 eV, so a level or a Fermi level under that lies in that band."], "conventions": "Edges, levels and orbitals count from each functional's own valence edge of Al₀.₂₅Ga₀.₇₅N, where that layer comes nearest to the bare defect. A built-in field makes that edge vary with depth, which moves any energy that changes the charge. A binding energy is what it takes to remove the passivant, and a reaction energy is negative where passivation gives energy off. An energy at an edge or at mid-gap has the Fermi level there in Al₀.₂₅Ga₀.₇₅N, and each defect in its lowest held charge. Atoms keep their numbers in the clean stack, added ones follow those, and z runs across the layers. Each near atom is at its periodic image nearest the defect, so a bond may cross the cell's edge. An IAO charge is an atom's charge in our DFT code's intrinsic atomic orbitals.", "band_edges_eV": {"HSE06": {"Al₀.₂₅Ga₀.₇₅N": {"valence": 0.0, "conduction": 3.72}, "amorphous Si₃N₄": {"valence": 0.75, "conduction": 5.2}}, "HISS": {"Al₀.₂₅Ga₀.₇₅N": {"valence": 0.0, "conduction": 4.6}, "amorphous Si₃N₄": {"valence": 0.68, "conduction": 5.96}}, "TASK": {"Al₀.₂₅Ga₀.₇₅N": {"valence": 0.0, "conduction": 3.68}, "amorphous Si₃N₄": {"valence": 0.84, "conduction": 5.36}}, "r²SCAN": {"Al₀.₂₅Ga₀.₇₅N": {"valence": 0.0, "conduction": 2.9}, "amorphous Si₃N₄": {"valence": 0.81, "conduction": 4.36}}, "G₀W₀ from HSE06, in the bulk crystal, on HSE06's scale, with no like correction to the defect's levels": {"known_error": "G₀W₀'s edges aren't shown to be better than the hybrids'. It has no vertex terms or vibrations, its gap of Si is 1.41 eV, or 26% over the 1.12 measured at room temperature, and a start from r²SCAN made seven crystals' gaps 6 to 15% narrower.", "Al₀.₂₅Ga₀.₇₅N": {"valence": -0.83, "conduction": 3.66}}}, "binding_energy_eV": {"against a free H atom and a free F atom": {"with both in charge +3": {"HSE06": 9.49, "HISS": 9.77, "r²SCAN": 9.8}, "with both in charge +2": {"HSE06": 7.69, "HISS": 7.94, "r²SCAN": 8.01}, "with both in charge +1": {"HSE06": 6.31, "HISS": 6.54, "r²SCAN": 6.66}, "at the valence edge": {"HSE06": 9.49, "HISS": 9.77, "r²SCAN": 9.8}, "at mid-gap": {"HSE06": 7.07, "HISS": 7.33, "r²SCAN": 7.07}, "at the conduction edge": {"HSE06": 5.61, "HISS": 5.16, "r²SCAN": 6.36}}}, "reaction_energy_at_mid-gap_eV": {"exchanging atoms with H₂ molecules and F₂ molecules": {"HSE06": -4.02, "HISS": -4.42, "r²SCAN": -3.88}, "from HF": {"HSE06": -1.12, "HISS": -1.38}}, "effect on the gap of Al₀.₂₅Ga₀.₇₅N": {"bare, it has a deep level in the gap; with the passivant, it has a deep level in the gap": ["HSE06", "HISS", "TASK", "r²SCAN"]}, "lowest_held_charges_as_the_Fermi_level_rises_through_that_gap": {"bare": {"HSE06": ["+3", "+1", "0", "−1"], "HISS": ["+3", "+1", "0", "−1"], "TASK": ["+3", "+1", "0", "−1"], "r²SCAN": ["+3", "+1", "0"]}, "passivated": {"HSE06": ["+3", "+1"], "TASK": ["+3", "+1"], "r²SCAN": ["+3", "+1"]}}, "charge_transition_levels_eV": {"bare": {"+3/+2, which are never the lowest together in HSE06": {"HSE06": 0.74, "HISS": 1.18, "TASK": 0.24, "r²SCAN": 0.14}, "+3/+1": {"HSE06": 0.65, "HISS": 1.08, "TASK": 0.11, "r²SCAN": 0.09}, "+2/+1, which are never the lowest together in HSE06": {"HSE06": 0.55, "HISS": 0.99, "TASK": -0.02, "r²SCAN": 0.04}, "+1/0": {"HSE06": 3.26, "HISS": 3.81, "TASK": 2.85, "r²SCAN": 2.6}, "0/−1": {"HSE06": 3.48, "HISS": 4.02, "TASK": 3.09, "r²SCAN": 2.9}}, "passivated": {"+3/+2, which are never the lowest together in HSE06": {"HSE06": 2.54, "HISS": 3.0, "TASK": 2.25, "r²SCAN": 1.93}, "+3/+1": {"HSE06": 2.24, "HISS": 2.7, "TASK": 1.94, "r²SCAN": 1.65}, "+2/+1, which are never the lowest together in HSE06": {"HSE06": 1.94, "HISS": 2.4, "TASK": 1.63, "r²SCAN": 1.38}}}, "agreement_of_the_functionals": {"spread_of_the_binding_energy_at_mid-gap": "0.26 eV, or 4% of HSE06's binding energy", "all_give_the_reaction_with_the_elements_one_sign": true}, "bare_at_mid-gap_in_HSE06": [{"charge": "+1", "net_spin_moment_mu_B": 0, "atoms": [{"atom": "Ga118", "bonds_angstrom": {"N102": 1.946, "N104": 1.955, "N101": 1.956}, "bond_angles_degrees": [108.6, 110.1, 111.8], "iao_charge": 0.63, "iao_charge_in_the_clean_stack": 0.85}, {"atom": "Ga147", "bonds_angstrom": {"N238": 1.9, "N134": 1.931, "N131": 1.936}, "bond_angles_degrees": [105.8, 112.6, 113.4], "iao_charge": 0.67, "iao_charge_in_the_clean_stack": 0.84}, {"atom": "Ga146", "bonds_angstrom": {"N243": 1.911, "N128": 1.922, "N130": 1.951}, "bond_angles_degrees": [105.9, 108.5, 118.1], "iao_charge": 0.71, "iao_charge_in_the_clean_stack": 0.86}, {"atom": "Ga149", "bonds_angstrom": {"N253": 1.863, "N135": 1.9, "N123": 1.919}, "bond_angles_degrees": [108.7, 113.0, 118.0], "iao_charge": 0.77, "iao_charge_in_the_clean_stack": 0.84}], "distances_across_the_defect_angstrom": {"Ga118–Ga147": 2.98, "Ga118–Ga146": 3.03, "Ga147–Ga146": 3.09, "Ga118–Ga149": 3.24, "Ga147–Ga149": 3.32, "Ga146–Ga149": 3.37}, "largest_move_of_a_host_atom_angstrom": {"within 5 Å": 0.16, "beyond": 0.05}, "localised_orbitals": [{"eV": 3.65, "spin": "both", "filling": 0.0, "share_on_the_near_atoms": 0.69, "largest_shares": {"Ga149": 0.2, "Ga146": 0.13, "N135": 0.06, "Ga118": 0.05}}, {"eV": 4.14, "spin": "both", "filling": 0.0, "share_on_the_near_atoms": 0.67, "largest_shares": {"Ga147": 0.17, "Ga149": 0.1, "Ga146": 0.08, "Ga118": 0.06}}, {"eV": 4.19, "spin": "both", "filling": 0.0, "share_on_the_near_atoms": 0.37, "largest_shares": {"Ga147": 0.07, "Ga118": 0.06, "Ga146": 0.06, "Ga149": 0.03}}], "included_correction_for_periodic_images_eV": 0.12}], "passivated_in_HSE06": [{"charge": "+3", "net_spin_moment_mu_B": 0, "atoms": [{"atom": "H293", "bonds_angstrom": {"N243": 1.032}, "iao_charge": 0.31}, {"atom": "F294", "bonds_angstrom": {"Ga146": 2.037}, "iao_charge": -0.44}, {"atom": "Ga118", "bonds_angstrom": {"N102": 1.881, "N104": 1.888, "N101": 1.893}, "bond_angles_degrees": [116.7, 118.8, 120.5], "iao_charge": 0.92, "iao_charge_in_the_clean_stack": 0.85}, {"atom": "Ga147", "bonds_angstrom": {"N238": 1.862, "N134": 1.866, "N131": 1.884}, "bond_angles_degrees": [109.6, 120.1, 121.9], "iao_charge": 0.92, "iao_charge_in_the_clean_stack": 0.84}, {"atom": "Ga146", "bonds_angstrom": {"N128": 1.861, "N130": 1.873, "N243": 1.995, "F294": 2.037}, "bond_angles_degrees": [95.5, 106.6, 108.8, 109.6, 116.5, 117.3], "iao_charge": 0.96, "iao_charge_in_the_clean_stack": 0.86}, {"atom": "Ga149", "bonds_angstrom": {"N253": 1.848, "N135": 1.862, "N123": 1.887}, "bond_angles_degrees": [112.6, 115.0, 123.6], "iao_charge": 0.92, "iao_charge_in_the_clean_stack": 0.84}], "distances_across_the_defect_angstrom": {"Ga118–Ga146": 3.46, "Ga147–Ga146": 3.51, "Ga118–Ga147": 3.6, "Ga146–Ga149": 3.66, "Ga147–Ga149": 3.7, "Ga118–Ga149": 3.71}, "new_bonds_angstrom": {"Ga146–F294": 2.04, "N243–H293": 1.03}, "largest_move_of_a_host_atom_angstrom": {"within 5 Å": 0.35, "beyond": 0.17}, "localised_orbitals": [{"eV": 3.25, "spin": "both", "filling": 0.0, "share_on_the_near_atoms": 0.41, "largest_shares": {"F294": 0.09, "Ga149": 0.06, "Ga146": 0.05, "N135": 0.04}}, {"eV": 3.87, "spin": "both", "filling": 0.0, "share_on_the_near_atoms": 0.36, "largest_shares": {"F294": 0.08, "Ga149": 0.06, "Ga146": 0.06, "Ga147": 0.04}}], "included_correction_for_periodic_images_eV": 1.02, "near_atoms_angstrom": {"F294": [0.28, 0.18, -0.94], "Ga146": [-0.2, -1.71, -0.35], "Ga147": [-1.23, 1.65, -0.24], "N243": [0.03, -1.36, 1.6], "N238": [1.1, 1.54], "Si198": [0.38, 0.39, 2.15], "Ga149": [2.39, 0.87, -0.19], "N253": [1.95, 0.64, 1.59], "H293": [-0.94, -1.55, 1.9], "N128": [-1.91, -2.14, -0.95], "N131": [-2.83, 0.95, -0.96], "N130": [1.2, -2.81, -0.94], "Ga118": [0.28, 0.23, -3.18], "Si200": [-2.58, 0.47, 2.19], "N134": [-0.57, 3.29, -0.83], "N290": [-2.9, -1.09, 1.59], "Si208": [1.17, -2.61, 2.07], "N123": [3.46, -0.49, -0.94], "N135": [2.54, 2.67, -0.67], "N101": [-0.2, -1.59, -3.42], "N102": [-1.08, 1.5, -3.41], "N104": [2.08, 0.78, -3.37], "Ga150": [1.11, 3.93, -0.08], "H158": [-1.5, -3.82, 2.08], "Si214": [-3.5, -2.52, 2.36], "N157": [-2.48, -4.02, 1.84]}}, {"charge": "+2", "net_spin_moment_mu_B": 1, "atoms": [{"atom": "H293", "bonds_angstrom": {"N243": 1.029}, "iao_charge": 0.31}, {"atom": "F294", "bonds_angstrom": {"Ga149": 1.999, "Ga147": 2.033, "Ga118": 2.133}, "bond_angles_degrees": [112.4, 120.3, 127.0], "iao_charge": -0.43}, {"atom": "Ga118", "bonds_angstrom": {"N102": 1.9, "N104": 1.909, "N101": 1.915, "F294": 2.133}, "bond_angles_degrees": [87.8, 92.8, 114.6, 116.5, 118.8, 120.8], "iao_charge": 0.89, "iao_charge_in_the_clean_stack": 0.85}, {"atom": "Ga147", "bonds_angstrom": {"N238": 1.875, "N134": 1.887, "N131": 1.902, "F294": 2.033}, "bond_angles_degrees": [87.3, 102.5, 108.3, 116.9, 118.3, 121.0], "iao_charge": 0.91, "iao_charge_in_the_clean_stack": 0.84}, {"atom": "Ga146", "bonds_angstrom": {"N128": 1.918, "N130": 1.932, "N243": 2.115}, "bond_angles_degrees": [103.6, 112.2, 112.6], "iao_charge": 0.61, "iao_charge_in_the_clean_stack": 0.86}, {"atom": "Ga149", "bonds_angstrom": {"N253": 1.858, "N135": 1.879, "N123": 1.907, "F294": 1.999}, "bond_angles_degrees": [91.1, 102.3, 111.1, 112.6, 113.5, 122.0], "iao_charge": 0.92, "iao_charge_in_the_clean_stack": 0.84}], "distances_across_the_defect_angstrom": {"Ga118–Ga146": 3.19, "Ga147–Ga146": 3.36, "Ga118–Ga147": 3.46, "Ga146–Ga149": 3.56, "Ga118–Ga149": 3.58, "Ga147–Ga149": 3.61}, "new_bonds_angstrom": {"Ga118–F294": 2.13, "Ga147–F294": 2.03, "Ga149–F294": 2.0, "N243–H293": 1.03}, "largest_move_of_a_host_atom_angstrom": {"within 5 Å": 0.32, "beyond": 0.11}, "hirshfeld_spins": {"Ga146": 0.39, "F294": 0.09, "N128": 0.08, "N130": 0.06}, "hyperfine_couplings_MHz": [{"atom": "Ga146", "isotope": "Ga-69", "isotropic": 2717.6, "principal_values": [2619.0, 2622.1, 2911.6]}, {"atom": "F294", "isotope": "F-19", "isotropic": 1190.2, "principal_values": [1078.0, 1079.0, 1413.8]}, {"atom": "N128", "isotope": "N-14", "isotropic": 28.4, "principal_values": [24.2, 24.4, 36.5]}, {"atom": "N130", "isotope": "N-14", "isotropic": 18.8, "principal_values": [15.4, 15.5, 25.4]}], "localised_orbitals": [{"eV": 1.29, "spin": "up", "filling": 1.0, "share_on_the_near_atoms": 0.74, "largest_shares": {"Ga146": 0.36, "F294": 0.12, "N128": 0.09, "N130": 0.07}}, {"eV": 3.05, "spin": "down", "filling": 0.0, "share_on_the_near_atoms": 0.68, "largest_shares": {"Ga146": 0.28, "F294": 0.12, "N128": 0.06, "Ga118": 0.06}}], "included_correction_for_periodic_images_eV": 0.46}, {"charge": "+1", "net_spin_moment_mu_B": 0, "atoms": [{"atom": "H293", "bonds_angstrom": {"N243": 1.029}, "iao_charge": 0.3}, {"atom": "F294", "bonds_angstrom": {"Ga149": 1.905, "Ga147": 1.934}, "bond_angles_degrees": [145.9], "iao_charge": -0.46}, {"atom": "Ga118", "bonds_angstrom": {"N102": 1.978, "N101": 1.982, "N104": 1.994, "Ga146": 2.558}, "bond_angles_degrees": [76.3, 105.1, 110.3, 113.2, 123.4, 124.2], "iao_charge": 0.65, "iao_charge_in_the_clean_stack": 0.85}, {"atom": "Ga147", "bonds_angstrom": {"N238": 1.881, "N134": 1.899, "N131": 1.909, "F294": 1.934}, "bond_angles_degrees": [81.4, 97.6, 107.9, 118.1, 121.9, 127.7], "iao_charge": 0.92, "iao_charge_in_the_clean_stack": 0.84}, {"atom": "Ga146", "bonds_angstrom": {"N128": 1.967, "N130": 1.968, "N243": 2.237, "Ga118": 2.558}, "bond_angles_degrees": [97.0, 102.8, 103.2, 103.7, 108.3, 139.3], "iao_charge": 0.49, "iao_charge_in_the_clean_stack": 0.86}, {"atom": "Ga149", "bonds_angstrom": {"N253": 1.861, "N135": 1.891, "F294": 1.905, "N123": 1.915}, "bond_angles_degrees": [83.9, 96.4, 113.4, 114.1, 120.6, 122.2], "iao_charge": 0.93, "iao_charge_in_the_clean_stack": 0.84}], "distances_across_the_defect_angstrom": {"Ga118–Ga146": 2.56, "Ga147–Ga146": 3.3, "Ga118–Ga147": 3.3, "Ga146–Ga149": 3.49, "Ga118–Ga149": 3.49, "Ga147–Ga149": 3.67}, "new_bonds_angstrom": {"Ga118–Ga146": 2.56, "Ga147–F294": 1.93, "Ga149–F294": 1.91, "N243–H293": 1.03}, "largest_move_of_a_host_atom_angstrom": {"within 5 Å": 0.42, "beyond": 0.09}, "localised_orbitals": [{"eV": 1.0, "spin": "both", "filling": 1.0, "share_on_the_near_atoms": 0.66, "largest_shares": {"Ga146": 0.27, "Ga118": 0.15, "N101": 0.1, "F294": 0.09}}], "included_correction_for_periodic_images_eV": 0.12}], "hydrogen's_vibrations_in_r²SCAN": {"charge": "+1", "stretches_with_only_that_bond's_atoms_moving_per_cm": [{"bond": "N243–H293", "length_angstrom": 1.031, "with_H": {"harmonic": 3193, "anharmonic_fundamental": 2959}, "with_D": {"harmonic": 2333, "anharmonic_fundamental": 2209}}]}, "higher_forms_with_the_passivant": {"charge +3": {"HSE06": [{"eV_higher": 0.06, "net_spin_moment_mu_B": 0, "new_bonds_angstrom": {"Ga118–F294": 2.19, "Ga146–F294": 2.1, "Ga147–F294": 2.17, "N290–H293": 1.05}}], "r²SCAN": [{"eV_higher": 0.1, "net_spin_moment_mu_B": 0, "new_bonds_angstrom": {"Ga118–F294": 2.19, "Ga146–F294": 2.11, "Ga147–F294": 2.17}}, {"eV_higher": 0.62, "net_spin_moment_mu_B": 0, "new_bonds_angstrom": {"Ga146–F294": 2.17, "Ga147–F294": 2.04, "N238–H293": 1.02}}, {"eV_higher": 1.44, "net_spin_moment_mu_B": 0, "new_bonds_angstrom": {"Ga118–F294": 2.2, "Ga147–F294": 2.13, "N238–H293": 1.03}}]}, "charge +2": {"r²SCAN": [{"eV_higher": 0.27, "net_spin_moment_mu_B": 1, "new_bonds_angstrom": {"Ga118–F294": 2.06, "Ga146–F294": 1.94, "Ga147–F294": 2.05, "N243–H293": 1.03}}, {"eV_higher": 0.34, "net_spin_moment_mu_B": 1, "new_bonds_angstrom": {"Ga118–F294": 2.09, "Ga146–F294": 2.0, "Ga149–F294": 2.02, "N243–H293": 1.03}}]}, "charge +1": {"HSE06": [{"eV_higher": 0.09, "net_spin_moment_mu_B": 0, "new_bonds_angstrom": {"Ga118–F294": 1.98, "Ga146–F294": 1.92, "Ga147–H293": 1.89, "Ga147–F294": 2.19, "Ga149–H293": 1.59}}], "r²SCAN": [{"eV_higher": 0.42, "net_spin_moment_mu_B": 0, "new_bonds_angstrom": {"Ga118–Ga146": 2.58, "Ga147–F294": 1.93, "Ga149–F294": 1.91, "N290–H293": 1.07}}, {"eV_higher": 0.69, "net_spin_moment_mu_B": 0, "new_bonds_angstrom": {"Ga118–F294": 2.08, "Ga140–H293": 1.81, "Ga146–H293": 1.62, "Ga147–F294": 2.1, "Ga149–F294": 2.16}}, {"eV_higher": 0.79, "net_spin_moment_mu_B": 0, "new_bonds_angstrom": {"Ga118–Ga149": 2.73, "Ga118–F294": 2.17, "Ga146–F294": 1.87, "Ga147–F294": 1.95, "N243–H293": 1.03}}]}}, "charges_tried_and_not_held_with_the_passivant": {"r²SCAN": {"0": "the charge or a change of bonds went elsewhere in the stack"}}, "run_times": ["r²SCAN relaxation in our DFT code, 33 runs (291 to 292 atoms): 58 to 1,648 s each on 16 vCPUs (AMD EPYC, AMD EPYC 9755, Intel Xeon, Intel Xeon 6975P-C).", "search of the defect's forms with the learned potential PET-MAD, 4 runs (291 to 293 atoms): 240 to 420 s each on 16 vCPUs (AMD EPYC, Intel Xeon).", "r²SCAN single point with a search for lower states in our DFT code, 6 runs (291 to 292 atoms): 137 to 422 s each on 16 vCPUs (AMD EPYC, Intel Xeon).", "r²SCAN rough single points on the proposed forms in our DFT code, 12 runs (291 to 293 atoms): 95 to 405 s each on 16 vCPUs (AMD EPYC, AMD EPYC 9755, Intel Xeon, Intel Xeon 6975P-C).", "relaxations with a learned potential, and not DFT, 16 runs (291 to 293 atoms): 7 to 18 s each on one shared H100.", "HSE06 relaxation in our DFT code, 4 runs (291 to 292 atoms): 342 to 893 s each on 16 vCPUs (AMD EPYC, Intel Xeon).", "HSE06 single point with a search for lower states in our DFT code (292 atoms): 37 s on one H200.", "HSE06 relaxation in our DFT code, 3 runs (291 atoms): 891 to 1,294 s each on 32 vCPUs (AMD EPYC, Intel Xeon).", "HSE06 single point with a search for lower states in our DFT code, 5 runs (291 atoms): 684 to 886 s each on 32 vCPUs (AMD EPYC, Intel Xeon).", "HISS single point with a search for lower states in our DFT code, 5 runs (291 atoms): 1,173 to 1,527 s each on 32 vCPUs (AMD EPYC 9755, Intel Xeon).", "HISS single point with a search for lower states in our DFT code (292 atoms): 59 s on one H200.", "TASK single point with a search for lower states in our DFT code, 6 runs (291 to 292 atoms): 134 to 635 s each on 16 vCPUs (AMD EPYC, AMD EPYC 9755, Intel Xeon 6975P-C, Intel Xeon Platinum 8488C).", "r²SCAN relaxation in our DFT code, 28 runs (293 atoms): 12 to 37 s each on one H100.", "r²SCAN single point with a search for lower states in our DFT code, 3 runs (293 atoms): 13 to 18 s each on one H100.", "HSE06 relaxation in our DFT code, 5 runs (293 atoms): 16 to 27 s each on one H100.", "HSE06 single point with a search for lower states in our DFT code, 3 runs (293 atoms): 37 to 54 s each on one H100.", "HISS single point with a search for lower states in our DFT code, 3 runs (293 atoms): 50 to 68 s each on one H100.", "TASK single point with a search for lower states in our DFT code, 3 runs (293 atoms): 13 to 17 s each on one H100.", "r²SCAN displacements of hydrogen in our DFT code (293 atoms): 501 s on 16 vCPUs (Intel Xeon 6975P-C)."]}